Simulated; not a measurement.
{"material": "amorphous B₅₉Si₁₈N₁₂H₁₁ at 2.339 g/cm³", "family": "covalent amorphous films", "design": {"base": "B", "second": "N", "second_percent": 12, "third": "Si", "third_percent": 18, "fourth": "H", "fourth_percent": 11, "packing": 94}, "nominal_atomic_percent": {"B": 59.0, "H": 11.0, "N": 12.0, "Si": 18.0}, "method": "One cell of this glass, which learned potentials quenched from the melt and DFT then relaxed. One cell's values scatter about the glass's. Springs hindered gas molecules from forming while it was hot, and where there is Si they also hinder any O from bonding to C or H. The density is an input. So fast a quench leaves far more dangling bonds than a real film has, and the composition may really crystallise or unmix. VASP then calculated the cells in r²SCAN+rVV10 at one k-point, without spin. A cell counts as relaxed if no force is over 0.15 eV/Å. A learned potential proposes how the ions follow a strain or a field, and directions in which it slides are pinned. That can leave one cell's modulus a fifth too high. The moduli are Voigt's averages, an upper bound. Neighbours are counted within 0.4 Å of the sum of their covalent radii but not across four-membered rings, and their means are over the atoms other than hydrogen. The mean bond length averages each kind of bond's median, and leaves out bonds to hydrogen. The formation energy is from the elements' crystals and molecules, whose runs had their own cutoff and k-meshes, with no correction. The electrons' responses are plain r²SCAN's. The spectrum is of independent electrons on a finer mesh, with the empty bands raised by HSE06's shift. The index is at 633 nm, from ε∞ in a finite field, with that spectrum's dispersion. A defect's absorption can pull a cell's index below √ε∞.", "check_against_measurements": {"summary": "Against measurements on deposited films, at their measured densities, this method's mean error, and its root-mean-square error in a change, were: Young's modulus 15% high and 31% (9 cases, and 4 with no value); index 31% high and 76% (10 cases, and 7 with no value); dielectric constant κ 4% low and 23% (13 cases, and 1 with no value). Over amorphous materials of all sorts, they were 1% high and 2% for 50 bond lengths, and 1% high and 13% for 53 coordination numbers. The index did no better than predicting no change. No formation energy or thermal conductivity was compared.", "properties": {"Young's modulus": {"bar": "missed, with an error in a change of 31%, against a bar of 22% and 143% for predicting no change", "least_change_taken_as_resolved": "37%"}, "dielectric constant κ": {"bar": "missed, with an error in a change of 23%, against a bar of 15% and 40% for predicting no change", "least_change_taken_as_resolved": "27%"}, "mean bond length": {"bar": "missed, with an error in a change of 2.7% among films, against a bar of 2% and 22% for predicting no change", "least_change_taken_as_resolved": "4%"}, "mean coordination number": {"bar": "missed, with an error in a change of 13% (15% among films), against a bar of 10% and 69% for predicting no change", "least_change_taken_as_resolved": "17%"}}, "failed": {"refractive index": "an error in a change of 76%, against a bar of 3.5% and 18% for predicting no change"}}, "atoms_in_the_cell": {"B": 63, "H": 12, "N": 13, "Si": 19}, "density_g_per_cm3": 2.339, "youngs_modulus_gpa": 197.874, "mean_coordination": 4.821, "mean_bond_length_angstrom": 1.811, "formation_energy_ev_per_atom": -0.057, "pressure_gpa": 2.179, "bulk_modulus_gpa": 126.723, "shear_modulus_gpa": 79.804, "hse06_gap_between_levels_at_gamma_ev": 0.472, "failures": ["It gave no response to a field. Its gap in r²SCAN is under 0.25 eV, which is too narrow for a finite field."], "structure_from_the_learned_potential": {"cubic_cell_side_angstrom": 10.001, "positions_angstrom": {"B": [[4.651, 1.833, 9.11], [7.88, 9.575, 6.911], [5.651, 1.454, 3.498], [7.238, 2.906, 7.949], [0.769, 7.047, 8.74], [7.752, 6.412, 7.484], [5.53, 3.569, 5.246], [4.018, 5.383, 3.165], [3.969, 6.164, 4.879], [4.621, 2.441, 0.794], [8.627, 3.56, 7.323], [3.132, 9.543, 9.414], [5.998, 5.428, 2.737], [3.215, 1.545, 1.547], [3.129, 1.108, 8.623], [5.852, 1.345, 0.274], [0.294, 7.548, 7.148], [4.373, 8.843, 0.375], [8.398, 0.785, 5.591], [5.036, 7.552, 7.228], [6.762, 5.366, 9.98], [5.743, 9.769, 0.901], [5.391, 5.043, 4.408], [4.866, 6.645, 2.266], [9.176, 6.325, 6.46], [6.438, 7.201, 2.727], [8.608, 7.932, 7.106], [9.37, 8.452, 3.84], [0.991, 8.691, 4.318], [4.515, 9.485, 2.012], [8.0, 7.581, 8.74], [5.097, 1.163, 1.911], [0.214, 1.06, 5.573], [9.607, 8.319, 8.572], [5.005, 0.046, 9.248], [9.923, 5.568, 9.243], [3.128, 2.334, 9.875], [8.152, 5.901, 9.134], [9.936, 0.025, 4.197], [3.702, 7.112, 3.418], [2.222, 0.857, 0.2], [3.539, 7.585, 6.246], [9.91, 6.89, 3.322], [0.492, 5.853, 7.511], [7.05, 4.704, 1.555], [5.703, 6.548, 5.347], [5.107, 6.056, 8.12], [4.573, 7.914, 4.798], [1.614, 0.475, 6.593], [3.57, 6.693, 7.72], [6.273, 7.88, 4.361], [3.023, 5.918, 6.271], [2.98, 9.627, 1.172], [9.298, 7.111, 9.77], [8.929, 5.129, 7.776], [6.87, 6.125, 4.09], [6.226, 6.299, 6.921], [2.402, 6.819, 9.009], [1.716, 5.041, 6.731], [4.965, 8.21, 3.066], [8.803, 0.531, 8.01], [1.528, 0.226, 4.794], [8.707, 2.142, 8.514]], "H": [[9.26, 7.433, 0.909], [7.101, 8.231, 9.204], [6.624, 3.704, 8.615], [2.569, 0.589, 4.309], [2.672, 2.653, 4.492], [2.582, 3.359, 9.631], [5.627, 5.178, 7.265], [4.89, 3.542, 1.143], [6.952, 1.712, 0.074], [2.001, 8.893, 1.557], [5.272, 2.557, 4.003], [2.568, 8.742, 8.745]], "N": [[4.544, 3.161, 6.258], [5.258, 0.542, 6.448], [0.944, 6.669, 2.378], [2.84, 4.583, 2.518], [2.593, 1.313, 7.232], [1.568, 3.651, 6.522], [5.506, 5.843, 9.5], [0.488, 3.059, 2.492], [8.227, 3.986, 1.844], [0.585, 4.754, 0.342], [2.782, 6.302, 0.276], [9.638, 9.766, 8.866], [9.429, 2.249, 9.827]], "Si": [[1.76, 5.48, 1.389], [5.928, 9.333, 7.573], [7.261, 8.681, 1.629], [5.441, 2.076, 7.311], [1.741, 8.485, 6.174], [7.873, 8.857, 5.081], [0.201, 0.731, 0.188], [2.017, 7.894, 2.939], [9.668, 3.491, 0.971], [8.815, 5.681, 4.532], [8.976, 3.515, 3.414], [7.675, 1.423, 3.689], [7.428, 2.78, 5.902], [4.415, 6.821, 0.449], [2.924, 2.692, 6.164], [9.055, 0.023, 2.291], [2.236, 2.963, 2.73], [0.102, 2.74, 6.477], [5.067, 0.053, 4.854]]}}, "structure_relaxed_by_dft": {"cubic_cell_side_angstrom": 10.001, "positions_angstrom": {"B": [[4.667, 1.804, 9.089], [7.856, 9.644, 6.921], [5.678, 1.512, 3.455], [7.206, 2.861, 7.966], [0.774, 7.062, 8.683], [7.741, 6.417, 7.48], [5.518, 3.502, 5.199], [4.01, 5.383, 3.123], [3.945, 6.122, 4.839], [4.637, 2.462, 0.755], [8.549, 3.583, 7.337], [3.178, 9.502, 9.454], [5.993, 5.438, 2.749], [3.241, 1.593, 1.547], [3.139, 1.032, 8.692], [5.881, 1.334, 0.242], [0.271, 7.554, 7.099], [4.409, 8.838, 0.403], [8.344, 0.77, 5.514], [5.055, 7.521, 7.17], [6.757, 5.376, 9.984], [5.773, 9.786, 0.919], [5.385, 5.028, 4.435], [4.884, 6.643, 2.274], [9.144, 6.329, 6.422], [6.445, 7.206, 2.756], [8.595, 7.941, 7.072], [9.393, 8.47, 3.827], [1.037, 8.729, 4.315], [4.556, 9.498, 2.033], [7.997, 7.607, 8.727], [5.14, 1.206, 1.876], [0.202, 1.092, 5.578], [9.599, 8.35, 8.537], [5.013, 0.021, 9.232], [9.95, 5.581, 9.205], [3.153, 2.314, 9.848], [8.161, 5.915, 9.13], [9.902, 0.011, 4.295], [3.706, 7.109, 3.415], [2.249, 0.847, 0.23], [3.553, 7.596, 6.24], [9.841, 6.884, 3.288], [0.484, 5.858, 7.453], [7.057, 4.692, 1.566], [5.654, 6.56, 5.368], [5.044, 6.002, 8.146], [4.562, 7.866, 4.803], [1.605, 0.441, 6.666], [3.546, 6.692, 7.693], [6.293, 7.856, 4.392], [3.043, 5.874, 6.281], [3.034, 9.656, 1.234], [9.307, 7.125, 9.742], [8.917, 5.135, 7.745], [6.874, 6.113, 4.109], [6.205, 6.266, 6.947], [2.399, 6.914, 9.01], [1.711, 5.012, 6.706], [4.985, 8.224, 3.116], [8.8, 0.543, 7.996], [1.525, 0.201, 4.916], [8.814, 2.184, 8.45]], "H": [[9.3, 7.448, 0.889], [7.097, 8.248, 9.229], [6.578, 3.633, 8.65], [2.628, 0.59, 4.548], [2.533, 2.736, 4.292], [2.59, 3.319, 9.544], [5.589, 5.142, 7.308], [4.933, 3.569, 1.073], [6.98, 1.721, 0.02], [2.035, 8.957, 1.63], [5.214, 2.606, 3.957], [2.559, 8.673, 8.846]], "N": [[4.503, 3.09, 6.212], [5.22, 0.503, 6.414], [0.931, 6.685, 2.383], [2.857, 4.607, 2.469], [2.534, 1.292, 7.339], [1.522, 3.613, 6.531], [5.488, 5.842, 9.504], [0.495, 3.079, 2.489], [8.239, 3.986, 1.83], [0.611, 4.772, 0.306], [2.78, 6.404, 0.295], [9.692, 9.787, 8.838], [9.484, 2.264, 9.804]], "Si": [[1.773, 5.521, 1.363], [5.919, 9.309, 7.538], [7.283, 8.682, 1.652], [5.43, 2.033, 7.296], [1.768, 8.484, 6.192], [7.897, 8.802, 5.142], [0.241, 0.74, 0.176], [2.022, 7.885, 2.932], [9.696, 3.51, 0.955], [8.811, 5.664, 4.507], [8.987, 3.511, 3.395], [7.691, 1.431, 3.659], [7.411, 2.705, 5.917], [4.426, 6.845, 0.466], [2.896, 2.671, 6.368], [9.07, 0.029, 2.279], [2.247, 2.981, 2.764], [0.036, 2.695, 6.573], [5.045, 0.114, 4.799]]}}, "run_times": ["melt and quenches on learned NEPs in LAMMPS, and an anneal on PET-MAD-S 1.6, 6 runs (107 to 110 atoms): 5,555 to 8,600 s each on 4 vCPUs (AMD EPYC).", "r²SCAN+rVV10 relaxation in VASP, 6 runs (107 to 110 atoms): 336 to 1,274 s each on 16 vCPUs (AMD EPYC, Intel Xeon).", "r²SCAN response to a field in VASP, with no result, 2 runs: 46 to 53 s each on 16 vCPUs (AMD EPYC, Intel Xeon).", "r²SCAN+rVV10 elastic constants in VASP, 5 runs (107 to 110 atoms): 730 to 1,089 s each on 16 vCPUs (AMD EPYC, Intel Xeon).", "HSE06 levels in VASP, 4 runs (107 to 110 atoms): 49 to 170 s each on 16 vCPUs (AMD EPYC, Intel Xeon).", "r²SCAN optical spectrum in VASP, 4 runs (107 to 110 atoms): 225 to 351 s each on 16 vCPUs (AMD EPYC, Intel Xeon).", "r²SCAN+rVV10 elastic constants in VASP, with no result: 359 s on 16 vCPUs (AMD EPYC).", "r²SCAN response to a field in VASP, 2 runs (107 to 110 atoms): 476 to 1,235 s each on 16 vCPUs (AMD EPYC, Intel Xeon).", "r²SCAN+rVV10 force constants in VASP (110 atoms): 667 s on 16 vCPUs (AMD EPYC).", "r²SCAN+rVV10 force constants in VASP, with no result: 223 s on 16 vCPUs (Intel Xeon)."]}